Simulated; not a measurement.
{"material": "amorphous Hf₅₄Al₄₆ oxide", "family": "amorphous high-κ oxides", "design": {"base": "Hf", "second": "Al", "second_percent": 46, "third": null, "third_percent": 0, "fourth": null, "fourth_percent": 0, "nitrogen": 0}, "nominal_atomic_percent": {"Al": 16.61, "Hf": 19.49, "O": 63.9}, "method": "One cell of this glass, which learned potentials quenched from the melt and DFT then relaxed. One cell's values scatter about the glass's. Springs kept the hot anions from pairing. So fast a quench leaves more disorder than a real glass has, and the composition may really crystallise or unmix. VASP then calculated the cells in r²SCAN+rVV10 at one k-point, without spin. A cell counts as relaxed if no force is over 0.15 eV/Å. A learned potential proposes how the ions follow a strain or a field, and directions in which it slides are pinned. That can leave one cell's modulus a fifth too high. The moduli are Voigt's averages, an upper bound. Neighbours are counted within 1.32 times the cation's usual distance to its three nearest anions, and their means are over the cations. The mean bond length averages each kind of bond's median. The formation energy is from the elements' crystals and molecules, whose runs had their own cutoff and k-meshes, with no correction. The electrons' responses are plain r²SCAN's. The spectrum is of independent electrons on a finer mesh, with the empty bands raised by HSE06's shift. Tauc's line is fitted where α is 30,000 to 200,000 per cm, and no gap is given where it ends well below the cells' lowest transitions. The index is at 633 nm, from ε∞ in a finite field, with that spectrum's dispersion.", "check_against_measurements": {"summary": "Against measurements on dense films and bulk glasses of oxides and oxynitrides, this method's mean error, and its root-mean-square error in a change, were: density 1% low and 5% (45 cases); Young's modulus 18% low and 21% (29 cases); index 1% high and 3% (34 cases); dielectric constant κ 3% low and 37% (76 cases); Tauc gap 13% low and 23% (31 cases, and 1 with no value). Over amorphous materials of all sorts, they were 1% high and 2% for 50 bond lengths, and 1% high and 13% for 53 coordination numbers. No formation energy or thermal conductivity was compared.", "properties": {"density": {"bar": "met", "least_change_taken_as_resolved": "12%"}, "Young's modulus": {"bar": "missed, with an error in a change of 21% (23% among films), against a bar of 11% and 64% for predicting no change", "least_change_taken_as_resolved": "26%"}, "refractive index": {"bar": "missed, with an error in a change of 4.1% among films, against a bar of 3.5% and 19% for predicting no change", "least_change_taken_as_resolved": "7%"}, "dielectric constant κ": {"bar": "missed, with an error in a change of 37% (45% among films), against a bar of 15% and 90% for predicting no change", "least_change_taken_as_resolved": "57%"}, "Tauc gap": {"bar": "missed, with an error in a change of 23%, against a bar of 9% and 39% for predicting no change", "least_change_taken_as_resolved": "26%"}, "mean bond length": {"bar": "missed, with an error in a change of 2.7% among films, against a bar of 2% and 22% for predicting no change", "least_change_taken_as_resolved": "4%"}, "mean coordination number": {"bar": "missed, with an error in a change of 13% (15% among films), against a bar of 10% and 69% for predicting no change", "least_change_taken_as_resolved": "17%"}}}, "atoms_in_the_cell": {"Al": 16, "Hf": 19, "O": 62}, "density_g_per_cm3": 6.86, "youngs_modulus_gpa": 137.395, "mean_coordination": 5.4, "mean_bond_length_angstrom": 1.98, "formation_energy_ev_per_atom": -3.478, "static_dielectric_constant": 13.889, "refractive_index": 1.907, "tauc_gap_ev": 5.634, "bulk_modulus_gpa": 116.362, "shear_modulus_gpa": 52.714, "electronic_dielectric_constant": 3.55, "hse06_gap_between_levels_at_gamma_ev": 5.232, "failures": [], "structure_from_the_learned_potential": {"cubic_cell_side_angstrom": 10.552, "positions_angstrom": {"Al": [[1.633, 3.307, 0.299], [0.014, 3.457, 5.795], [7.852, 10.198, 1.907], [0.73, 0.896, 5.597], [10.399, 6.25, 6.934], [8.102, 7.317, 0.803], [5.891, 5.338, 6.464], [5.504, 1.186, 3.944], [9.579, 9.231, 7.146], [7.421, 0.138, 9.083], [3.024, 8.232, 0.688], [8.043, 6.332, 8.422], [0.009, 9.282, 1.065], [6.027, 6.212, 3.188], [1.431, 2.921, 8.032], [10.186, 1.536, 0.961]], "Hf": [[2.876, 5.362, 1.946], [8.354, 2.179, 3.909], [3.719, 8.51, 3.935], [8.466, 4.352, 0.877], [8.698, 5.42, 4.555], [2.481, 5.199, 5.503], [0.639, 6.245, 10.192], [2.164, 8.298, 6.772], [3.607, 1.126, 6.304], [10.253, 8.76, 4.273], [4.981, 10.447, 0.894], [2.236, 0.739, 2.756], [6.896, 9.357, 4.824], [5.438, 2.878, 8.942], [1.706, 0.062, 9.026], [8.257, 3.415, 7.727], [3.349, 5.612, 8.593], [5.166, 3.152, 1.652], [5.579, 8.1, 8.913]], "O": [[2.401, 4.64, 3.669], [1.205, 2.045, 1.663], [4.754, 2.171, 5.192], [3.291, 3.64, 0.928], [9.767, 3.039, 0.215], [1.598, 2.046, 9.576], [7.162, 0.842, 4.88], [4.879, 8.425, 0.276], [3.774, 7.54, 8.138], [1.856, 9.068, 4.833], [3.161, 7.314, 2.331], [4.975, 1.707, 0.028], [10.066, 10.254, 5.719], [8.419, 9.452, 3.548], [10.538, 7.843, 6.175], [1.673, 4.457, 9.165], [8.87, 8.84, 1.181], [6.374, 3.821, 7.215], [6.704, 3.58, 0.515], [7.314, 1.9, 8.68], [0.58, 9.854, 2.663], [6.48, 2.525, 3.102], [8.627, 3.465, 5.547], [1.058, 4.868, 1.085], [8.658, 5.68, 6.759], [2.992, 9.94, 10.361], [2.814, 6.513, 10.417], [0.762, 9.114, 8.094], [7.022, 10.46, 0.283], [1.841, 3.48, 6.344], [8.029, 8.674, 6.213], [3.136, 9.952, 7.381], [3.37, 9.69, 2.222], [3.884, 2.22, 7.956], [10.429, 2.108, 4.656], [1.424, 1.222, 7.192], [6.635, 5.557, 4.786], [3.248, 7.102, 5.287], [8.743, 4.068, 2.974], [4.832, 4.676, 9.398], [8.896, 1.139, 2.132], [8.871, 10.102, 8.44], [0.141, 0.12, 0.031], [6.171, 10.367, 2.625], [9.917, 6.666, 8.627], [9.564, 6.981, 3.769], [4.896, 5.055, 2.47], [10.259, 3.205, 7.552], [7.383, 7.411, 9.749], [4.17, 1.467, 2.528], [4.756, 10.117, 4.903], [5.98, 9.897, 8.414], [2.246, 1.071, 4.693], [7.274, 6.311, 1.974], [6.373, 6.616, 7.617], [5.672, 7.831, 3.853], [1.666, 6.241, 7.273], [8.157, 4.714, 9.219], [9.417, 6.153, 0.607], [4.135, 5.085, 6.668], [0.173, 5.182, 5.407], [1.081, 8.037, 0.526]]}}, "structure_relaxed_by_dft": {"cubic_cell_side_angstrom": 10.524, "positions_angstrom": {"Al": [[1.615, 3.307, 0.297], [0.036, 3.425, 5.77], [7.821, 10.169, 1.907], [0.755, 0.851, 5.573], [10.366, 6.22, 6.91], [8.077, 7.296, 0.806], [5.875, 5.315, 6.436], [5.5, 1.193, 3.936], [9.554, 9.187, 7.135], [7.388, 0.135, 9.066], [3.015, 8.212, 0.696], [8.011, 6.312, 8.388], [0.007, 9.255, 1.066], [6.005, 6.193, 3.186], [1.451, 2.905, 8.01], [10.154, 1.532, 0.938]], "Hf": [[2.855, 5.358, 1.932], [8.344, 2.165, 3.892], [3.698, 8.509, 3.928], [8.435, 4.345, 0.854], [8.692, 5.392, 4.523], [2.465, 5.193, 5.476], [0.636, 6.236, 10.146], [2.162, 8.277, 6.769], [3.613, 1.141, 6.299], [10.215, 8.739, 4.265], [4.957, 10.422, 0.887], [2.218, 0.761, 2.756], [6.863, 9.332, 4.808], [5.449, 2.9, 8.941], [1.711, 0.063, 8.999], [8.251, 3.396, 7.694], [3.34, 5.585, 8.563], [5.139, 3.147, 1.661], [5.558, 8.065, 8.898]], "O": [[2.349, 4.626, 3.645], [1.189, 2.052, 1.653], [4.758, 2.186, 5.188], [3.276, 3.637, 0.914], [9.739, 3.033, 0.192], [1.594, 2.034, 9.558], [7.148, 0.841, 4.869], [4.868, 8.387, 0.295], [3.755, 7.521, 8.116], [1.848, 9.089, 4.84], [3.136, 7.307, 2.334], [4.952, 1.707, 0.035], [10.027, 10.221, 5.714], [8.39, 9.415, 3.533], [10.524, 7.81, 6.153], [1.67, 4.439, 9.143], [8.842, 8.817, 1.177], [6.364, 3.807, 7.195], [6.67, 3.566, 0.499], [7.299, 1.891, 8.666], [0.579, 9.834, 2.661], [6.474, 2.522, 3.087], [8.623, 3.433, 5.527], [1.041, 4.867, 1.077], [8.633, 5.639, 6.731], [2.998, 9.912, 10.342], [2.809, 6.501, 10.386], [0.752, 9.087, 8.082], [6.993, 10.426, 0.289], [1.864, 3.46, 6.324], [8.026, 8.626, 6.173], [3.132, 9.931, 7.38], [3.35, 9.679, 2.226], [3.866, 2.248, 7.962], [10.428, 2.074, 4.628], [1.419, 1.209, 7.174], [6.624, 5.53, 4.767], [3.21, 7.094, 5.269], [8.728, 4.045, 2.951], [4.854, 4.711, 9.375], [8.877, 1.127, 2.118], [8.829, 10.058, 8.418], [0.144, 0.113, 0.025], [6.146, 10.34, 2.635], [9.868, 6.665, 8.589], [9.57, 6.95, 3.738], [4.866, 5.047, 2.476], [10.25, 3.197, 7.531], [7.351, 7.377, 9.729], [4.148, 1.48, 2.54], [4.747, 10.097, 4.913], [5.941, 9.873, 8.401], [2.272, 1.084, 4.687], [7.254, 6.285, 1.974], [6.355, 6.604, 7.577], [5.642, 7.808, 3.844], [1.653, 6.215, 7.268], [8.125, 4.698, 9.189], [9.393, 6.141, 0.593], [4.124, 5.083, 6.64], [0.18, 5.154, 5.392], [1.082, 8.017, 0.528]]}}, "run_times": ["melt and quench on the learned potential PET-MAD-S 1.6 (with VASP's single points, to correct its pressure), 5 runs (97 atoms): 5,358 to 7,138 s each on 4 vCPUs (AMD EPYC, Intel Xeon).", "r²SCAN+rVV10 relaxation in VASP, 6 runs (97 atoms): 229 to 398 s each on 16 vCPUs (AMD EPYC, Intel Xeon).", "r²SCAN response to a field in VASP, 4 runs (97 atoms): 876 to 1,754 s each on 16 vCPUs (AMD EPYC, Intel Xeon).", "r²SCAN+rVV10 force constants in VASP, 4 runs (97 atoms): 421 to 874 s each on 16 vCPUs (AMD EPYC, Intel Xeon).", "r²SCAN+rVV10 elastic constants in VASP, 6 runs (97 atoms): 672 to 1,707 s each on 16 vCPUs (AMD EPYC, Intel Xeon).", "HSE06 levels in VASP, 4 runs (97 atoms): 92 to 230 s each on 16 vCPUs (AMD EPYC, Intel Xeon).", "r²SCAN optical spectrum in VASP, 4 runs (97 atoms): 379 to 540 s each on 16 vCPUs (AMD EPYC, Intel Xeon).", "melt and quench on the learned potential PET-MAD-S 1.6 (97 atoms): 4,944 s on 4 vCPUs (AMD EPYC)."]}